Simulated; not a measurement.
{"formula": "Cu2CdSnTe3Se", "space_group": "Cm", "property": "surface energy and band edges", "of": {"face": "(1 1 0)", "terminations": ["half a plane of Cd, with Te at 0.52 Å beneath it as cut", "half a plane of Cd, with Te at 0.70 Å beneath it as cut"]}, "method": {"name": "r²SCAN+rVV10 on a slab, with HSE06 for the band edges that are marked so", "program": "dft", "known_error": "In our tests on ten faces, ionisation energies were on average 0.4 eV off in HSE06 and 0.8 in r²SCAN, and up to 1.1 and 1.7 too low (MgO), and seven faces' affinities 0.3 and 0.4 eV off on average, and up to 0.9 and 1.2; the surface energy is untested."}, "notes": ["The cut leaves half of one plane on each side, and a face that ends in a whole plane can have very different values.", "The cut breaks 4.8 Cu–Te (2.56 to 2.58 Å), 3.6 Cd–Te (2.81 to 2.83 Å) and 1.2 Cd–Se (2.67 Å) bonds per nm², for the two new faces together.", "The slab's two sides differ, so its energy and stress are their means, and any pair of numbers is in the order of the terminations.", "The slab is bare and stoichiometric. A learned potential (PET-OMat) chose its cut and starting positions, from which r²SCAN+rVV10 relaxed it, with its middle held. A reconstruction may have been missed.", "The remaining notes are on the crystal's structure and ground state.", "r²SCAN+rVV10 puts Cu's and Ag's filled d levels too high, so such a compound's gap is typically 0.6 to 1.1 eV too narrow, and can close.", "With spin–orbit coupling a gap in r²SCAN+rVV10 is usually too narrow, so it needn't be nearer the real one than the gap without."], "caution": "Some of these results are doubtful; see the notes after them.", "values": {"mean_surface_energy_J_per_m2": 0.54, "ionisation_energy_eV": [4.82, 4.87], "electron_affinity_eV": [4.71, 4.76], "ionisation_energy_hse06_eV": [5.2, 5.27], "electron_affinity_hse06_eV": [4.55, 4.63], "mean_tensile_surface_stress_averaged_over_directions_N_per_m": 0.0, "outer_atoms_move_out_from_slab_middle_A": [{"Cd": -1.45}, {"Cd": -1.96}]}, "structure": {"cell": {"a": 8.645, "b": 8.661, "c": 7.406, "beta": 125.35}, "sites": [["Cu", "4b", 0, 0.2374, 0], ["Cd", "2a", 0.4826, 0, 0.478], ["Sn", "2a", 0.0055, 0, 0.483], ["Te", "2a", 0.6099, 0, 0.2022], ["Te", "4b", 0.1379, 0.2489, 0.7732], ["Se", "2a", 0.1045, 0, 0.2104]], "relaxed_in": "r²SCAN+rVV10", "starting_structure": "a calculated one from the Open Quantum Materials Database", "slab": {"atoms": 64, "thickness_A": 21.9, "surface_cell": {"a": 7.41, "b": 11.42, "gamma": 102.1}}}, "ground_state": {"method": "r²SCAN+rVV10", "program": "dft", "energy_above_hull_meV_per_atom": 25, "magnetic_order": "none"}, "notes_on_the_results": {"notes": ["Relaxing forms new Cu–Cd bonds of 2.69 Å.", "It moves Cd atoms by up to 2.0 Å, so the values are of a face that has rearranged, and may no longer end as it was cut.", "The values leave out spin–orbit coupling, which takes the crystal's gap from 0.11 to 0.00 eV, and can move both band edges. If it inverts the bands, the real face may have states that cross the gap.", "Another cut of this face, which the learned potential puts about as low or lower, wasn't calculated to the end or failed a check."]}, "run_times": {"this_property": ["The learned potential PET-OMat, first guess at the structure, which DFT may not use (8 atoms): 9 s on 4 vCPUs (Intel Xeon).", "The learned potential PET-OMat, screening and relaxations of candidate slabs, 3 runs (at most 128 atoms): from 44 s (1 face) to 3.0 min (13 faces) on 16 vCPUs, summing to 5.6 min.", "r²SCAN+rVV10 single point, 21 runs: from 27 s (24 atoms, 9 k-points, cell with vacuum) to 9.2 min (64 atoms, 40 k-points, cell with vacuum) on 16 vCPUs, summing to 45 min.", "r²SCAN+rVV10 single point, 4 runs: from 30 s (8 atoms, 150 k-points) to 2.2 min (32 atoms, 25 k-points, cell with vacuum) on 4 vCPUs, summing to 3.8 min.", "r²SCAN+rVV10 relaxation in a fixed cell (24 atoms, 16 k-points, cell with vacuum, 5 steps): 6 s on one H100 GPU.", "r²SCAN+rVV10 relaxation in a fixed cell, 6 runs (cell with vacuum): from 56 s (24 atoms, 9 k-points, 6 steps) to 2.9 min (40 atoms, 25 k-points, 5 steps) on 16 vCPUs (AMD EPYC), summing to 11 min.", "r²SCAN+rVV10 single point with band energies, 2 runs (cell with vacuum): 59 s (32 atoms, 25 k-points, bands at 20 k-points) and 5.1 min (64 atoms, 12 k-points, bands at 17 k-points) on 16 vCPUs (AMD EPYC).", "r²SCAN+rVV10 single point with band energies (8 atoms, 75 k-points, bands at 1 k-point): 10 s on 4 vCPUs (Intel Xeon 6975P-C).", "HSE06 single point with band energies, 2 runs (8 atoms, 75 k-points): 32 s (bands at 5 k-points) and 64 s (bands at 4 k-points) on 16 vCPUs.", "HSE06 single point, 3 runs: from 2.7 min (8 atoms, 75 k-points) to 17 min (24 atoms, 9 k-points, cell with vacuum) on 16 vCPUs (AMD EPYC), summing to 32 min.", "HSE06 single point (48 atoms, 6 k-points, cell with vacuum): 56 min on 32 vCPUs (AMD EPYC).", "Together these used 57 vCPU-hours and 6 s of an H100.", "These runs were for 5 cuts of its faces together."]}}